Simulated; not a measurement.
{"material": "P6₃/mmc Zr(0001) on C2/m NbSb₂(10-1)", "family": "joints between two conductors", "design": {"substrate": "NbSb2", "film": "Zr", "fit": 1}, "method": "One abrupt interface between two stoichiometric slabs in vacuum, at 0 K, with the film strained to the substrate. Indices are on the axes of each space group's standard setting. Each crystal was relaxed beforehand in r²SCAN+rVV10 in VASP. The learned potential PET-MAD ranked its faces and endings, and with D3 chose the arrangement, and but for magnetic metals and some other magnets set the film's thinning and inner displacements and each slab's far face, which DFT holds as they are. r²SCAN+rVV10 in our DFT code (PAW, 480 eV, dipole correction) relaxed up to 6 Å on each side of the interface, and the same atoms of each slab alone, for up to three pairs of endings. The values are those of the pair with the highest work of separation less the cost of its two cuts, which is the potential's less what the bare slabs gain in DFT.", "check_against_measurements": {"summary": "The works were compared with published values for 30 pairs. The 6 pairs of solid elements, whose values rest on estimated surface energies, were 0.27 J/m² off (root mean square), but the 24 of a metal on a carbide, nitride or boride, mostly measured as liquid drops and then raised by 28% (the median by which the solid metals' calculated surface energies exceed their liquids' measured surface tensions), were 1.3 J/m² too high on average, and their differences hardly beat predicting none (1.15 against 1.26 J/m²). The work functions of 41 faces, nearly all of elements, were 0.31 eV off, and 0.11 eV too low on average. Works between other compounds, and the distance, are unchecked. About a fifth of the library was added after this comparison: most of its magnets, ordered alloys and semimetals, every crystal of over 24 atoms, and those with Pr, Nd or a noble gas.", "properties": {"work of separation": {"bar": "missed, with an error in a change of 1.18 J/m², against a bar of 0.45 and 1.44 for predicting no change", "least_change_taken_as_resolved": "1.45 J/m²"}, "contact potential": {"bar": "missed, with an error in a change of 0.41 eV, against a bar of 0.30 and 0.82 for predicting no change", "least_change_taken_as_resolved": "0.45 eV"}}}, "warnings": ["Nothing tests how far the two crystals would react in time, or whether this interface could be grown. Other faces, endings or oxygen contents can give very different values."], "caution": "Some of these results are doubtful; see the notes after them.", "substrate": {"formula": "NbSb2", "space_group": "C2/m", "lattice_lengths_A": [10.262, 3.658, 8.371], "face": "(10-1)", "cells_in_the_ending": 1, "outer_planes_before_relaxing": "Sb, Sb at 0.7 Å, Nb at 1.3 Å, Nb at 1.9 Å", "on_the_relaxed_bare_face": "each element's outermost atom lies at a depth of 0.0 Å for Sb and 1.3 Å for Nb", "bare_work_function_eV": 4.87}, "film": {"formula": "Zr", "space_group": "P6_3/mmc", "lattice_lengths_A": [3.236, 3.236, 5.14], "face": "(0001)", "cells_in_the_ending": 1, "outer_planes_before_relaxing": "Zr, Zr at 2.6 Å", "note": "The lattice lengths are the unstrained crystal's, and the bare levels the strained film's.", "bare_work_function_eV": 4.42}, "fit": "12 cells of Zr(0001) on 3 of NbSb₂(10-1), with [1-210] along [101], in 103.7 Å² and 114 atoms; the film is strained by −2.1% and −2.7% in the plane and +1.6% along its normal", "values": {"work_of_separation_J_per_m2": 2.63, "shortest_distance_across_A": 2.67, "contact_potential_eV": -0.44}, "standard_errors": {}, "definitions": {"work_of_separation_J_per_m2": "The energy to part the interface into two relaxed slabs, with the film still strained.", "shortest_distance_across_A": "The shortest distance between an atom of the substrate and one of the film.", "contact_potential_eV": "The film's work function less the substrate's, on the bare faces that join."}, "search": ["the learned potential PET-MAD, with D3's dispersion, relaxed 32 placings, and has a work of separation of 2.90 J/m² for this one", "NbSb₂ ends, before relaxing and in one cell of its face, in Sb, Sb at 0.7 Å, Nb at 1.3 Å, Nb at 1.9 Å", "Zr ends, before relaxing and in one cell of its face, in Zr, Zr at 2.6 Å"], "other_endings": [], "bonding": "shortest distance across 2.67 Å (Zr–Sb, the film's atom first); contacts within 1.17 times their covalent radii and 0.7 Å of both atoms' shortest: Zr–Sb 23.1 per nm² at 2.67–3.54 Å, Zr–Nb 6.8 per nm² at 3.09–3.76 Å", "structure": {"cell_A": [[0.0, 9.449, 0.0], [-10.974, 0.0, 0.0], [0.0, 0.0, 38.4]], "symbols": "Sb Sb Nb Nb Sb Sb Sb Sb Nb Nb Sb Sb Sb Sb Nb Nb Sb Sb Sb Sb Nb Nb Sb Sb Sb Sb Nb Nb Sb Sb Sb Sb Nb Nb Sb Sb Sb Sb Nb Nb Sb Sb Sb Sb Nb Nb Sb Sb Sb Sb Nb Nb Sb Sb Zr Zr Zr Zr Zr Zr Zr Zr Zr Zr Zr Zr Zr Zr Zr Zr Zr Zr Zr Zr Zr Zr Zr Zr Zr Zr Zr Zr Zr Zr Zr Zr Zr Zr Zr Zr Zr Zr Zr Zr Zr Zr Zr Zr Zr Zr Zr Zr Zr Zr Zr Zr Zr Zr Zr Zr Zr Zr Zr Zr", "substrate_atoms": 54, "positions_from_the_learned_potential_A": [[-5.48, 2.59, 7.62], [-5.48, 6.4, 8.11], [-7.32, 4.45, 9.04], [-3.66, 1.43, 9.58], [-5.48, 8.64, 9.9], [-5.49, 3.19, 10.89], [-7.32, 5.9, 11.5], [-7.31, 0.34, 12.21], [-5.49, 7.7, 12.79], [-5.49, 4.64, 13.46], [-7.31, 2.51, 13.97], [-7.31, 6.47, 14.76], [-5.51, 9.08, 15.37], [-5.52, 3.61, 16.22], [-7.32, 1.45, 16.61], [-3.65, 7.97, 17.29], [-5.46, 5.82, 18.02], [-5.57, 0.39, 18.53], [-1.83, 2.59, 7.62], [-1.82, 6.4, 8.11], [-3.66, 4.45, 9.04], [-10.97, 1.43, 9.58], [-1.82, 8.64, 9.9], [-1.83, 3.19, 10.89], [-3.66, 5.9, 11.5], [-3.66, 0.34, 12.21], [-1.83, 7.7, 12.79], [-1.83, 4.63, 13.43], [-3.68, 2.51, 13.98], [-3.65, 6.47, 14.76], [-1.83, 9.14, 15.32], [-1.82, 3.72, 16.05], [-3.68, 1.5, 16.66], [-0.01, 7.95, 17.27], [-1.84, 6.07, 18.39], [-1.8, 0.33, 18.44], [-9.14, 2.59, 7.62], [-9.14, 6.4, 8.11], [-0.0, 4.45, 9.04], [-7.31, 1.43, 9.58], [-9.14, 8.64, 9.9], [-9.14, 3.19, 10.89], [-0.0, 5.9, 11.5], [-10.97, 0.34, 12.21], [-9.14, 7.7, 12.79], [-9.14, 4.64, 13.46], [-10.94, 2.51, 13.97], [-0.01, 6.46, 14.75], [-9.13, 9.09, 15.36], [-9.11, 3.62, 16.21], [-10.96, 1.52, 16.65], [-7.32, 7.83, 17.37], [-9.17, 5.82, 17.99], [-9.1, 0.38, 18.51], [-10.06, 3.91, 30.78], [-0.9, 3.91, 28.32], [-10.05, 3.91, 25.68], [-0.65, 3.6, 23.17], [-10.07, 4.16, 20.34], [-4.57, 3.91, 30.78], [-6.39, 3.91, 28.32], [-4.57, 3.91, 25.68], [-6.43, 3.94, 22.93], [-4.69, 4.0, 20.33], [-7.32, 2.33, 30.78], [-9.13, 2.33, 28.32], [-7.31, 2.33, 25.68], [-9.02, 2.31, 22.93], [-7.44, 2.4, 20.21], [-10.06, 0.76, 30.78], [-0.9, 0.76, 28.32], [-10.05, 0.76, 25.68], [-1.02, 0.59, 23.16], [-10.86, 1.32, 20.56], [-1.83, 2.33, 30.78], [-3.64, 2.33, 28.32], [-1.82, 2.33, 25.68], [-3.52, 2.57, 23.11], [-1.91, 3.13, 18.71], [-4.57, 0.76, 30.78], [-6.39, 0.76, 28.32], [-4.57, 0.76, 25.68], [-6.22, 0.9, 22.96], [-3.71, 1.06, 20.57], [-7.32, 8.63, 30.78], [-9.13, 8.63, 28.32], [-7.31, 8.63, 25.68], [-9.21, 8.68, 23.07], [-7.35, 8.82, 20.68], [-10.06, 7.05, 30.78], [-0.9, 7.05, 28.32], [-10.05, 7.06, 25.68], [-0.84, 6.84, 23.19], [-10.03, 7.4, 20.3], [-1.83, 8.63, 30.78], [-3.64, 8.63, 28.32], [-1.82, 8.63, 25.68], [-3.67, 8.68, 23.07], [-1.82, 8.04, 20.66], [-4.57, 7.05, 30.78], [-6.39, 7.05, 28.32], [-4.57, 7.06, 25.68], [-6.39, 7.08, 23.08], [-4.64, 7.37, 20.34], [-7.32, 5.48, 30.78], [-9.13, 5.48, 28.32], [-7.31, 5.48, 25.68], [-9.11, 5.54, 22.98], [-7.34, 5.7, 20.35], [-1.83, 5.48, 30.78], [-3.64, 5.48, 28.32], [-1.82, 5.48, 25.68], [-3.76, 5.62, 23.01], [-1.94, 4.86, 20.99]], "relaxed_positions_A": [[-5.48, 2.59, 7.62], [-5.48, 6.4, 8.11], [-7.32, 4.45, 9.04], [-3.66, 1.43, 9.58], [-5.48, 8.64, 9.9], [-5.49, 3.19, 10.89], [-7.32, 5.9, 11.5], [-7.31, 0.34, 12.21], [-5.49, 7.7, 12.79], [-5.49, 4.65, 13.48], [-7.31, 2.52, 14.01], [-7.32, 6.49, 14.76], [-5.51, 9.09, 15.4], [-5.53, 3.64, 16.28], [-7.32, 1.43, 16.65], [-3.64, 7.98, 17.33], [-5.46, 5.86, 18.06], [-5.54, 0.4, 18.62], [-1.83, 2.59, 7.62], [-1.82, 6.4, 8.11], [-3.66, 4.45, 9.04], [-10.97, 1.43, 9.58], [-1.82, 8.64, 9.9], [-1.83, 3.19, 10.89], [-3.66, 5.9, 11.5], [-3.66, 0.34, 12.21], [-1.83, 7.7, 12.79], [-1.83, 4.64, 13.4], [-3.68, 2.53, 14.02], [-3.65, 6.49, 14.76], [-1.83, 9.17, 15.36], [-1.81, 3.79, 16.05], [-3.7, 1.5, 16.71], [-0.01, 7.99, 17.3], [-1.82, 6.16, 18.6], [-1.8, 0.34, 18.52], [-9.14, 2.59, 7.62], [-9.14, 6.4, 8.11], [-0.0, 4.45, 9.04], [-7.31, 1.43, 9.58], [-9.14, 8.64, 9.9], [-9.14, 3.19, 10.89], [-0.0, 5.9, 11.5], [-10.97, 0.34, 12.21], [-9.14, 7.7, 12.79], [-9.13, 4.65, 13.47], [-10.95, 2.53, 14.0], [-0.01, 6.48, 14.75], [-9.12, 9.11, 15.39], [-9.08, 3.64, 16.25], [-10.95, 1.53, 16.69], [-7.32, 7.87, 17.43], [-9.19, 5.87, 18.03], [-9.13, 0.42, 18.6], [-10.13, 3.94, 30.88], [-0.98, 3.94, 28.42], [-10.13, 3.94, 25.79], [-0.66, 3.71, 23.3], [-10.06, 4.24, 20.46], [-4.65, 3.94, 30.88], [-6.46, 3.94, 28.42], [-4.64, 3.94, 25.79], [-6.53, 4.02, 23.0], [-4.73, 4.09, 20.49], [-7.39, 2.36, 30.88], [-9.21, 2.36, 28.42], [-7.38, 2.37, 25.79], [-9.07, 2.36, 22.97], [-7.48, 2.5, 20.26], [-10.13, 0.79, 30.88], [-0.98, 0.79, 28.42], [-10.13, 0.79, 25.79], [-1.03, 0.67, 23.27], [-10.96, 1.46, 20.66], [-1.9, 2.36, 30.88], [-3.72, 2.36, 28.42], [-1.9, 2.37, 25.79], [-3.56, 2.64, 23.19], [-1.97, 3.18, 18.64], [-4.65, 0.79, 30.88], [-6.46, 0.79, 28.42], [-4.64, 0.79, 25.79], [-6.25, 1.06, 22.97], [-3.68, 1.2, 20.66], [-7.39, 8.66, 30.88], [-9.21, 8.66, 28.42], [-7.38, 8.67, 25.79], [-9.28, 8.75, 23.11], [-7.34, 8.85, 20.79], [-10.13, 7.09, 30.88], [-0.98, 7.09, 28.42], [-10.13, 7.09, 25.79], [-0.85, 6.85, 23.25], [-10.07, 7.49, 20.36], [-1.9, 8.66, 30.88], [-3.72, 8.66, 28.42], [-1.9, 8.67, 25.79], [-3.76, 8.76, 23.13], [-1.81, 8.12, 20.83], [-4.65, 7.09, 30.88], [-6.46, 7.09, 28.42], [-4.64, 7.09, 25.79], [-6.39, 7.13, 23.16], [-4.61, 7.39, 20.41], [-7.39, 5.51, 30.88], [-9.21, 5.51, 28.42], [-7.38, 5.52, 25.79], [-9.07, 5.69, 23.02], [-7.36, 5.82, 20.4], [-1.9, 5.51, 30.88], [-3.72, 5.51, 28.42], [-1.9, 5.52, 25.79], [-3.75, 5.68, 23.07], [-1.94, 4.68, 21.07]], "largest_force_eV_per_A": 0.072}, "notes_on_the_results": {"warnings": ["NbSb₂ has few states at its Fermi level, which its faces, strain or doping can therefore move, and it's calculated without spin–orbit coupling.", "The joined cell has rearranged, moving an atom of Zr in Zr by 2.1 Å, and another search could end elsewhere."]}, "run_times": ["structure search with the learned potential PET-MAD and D3 (114 atoms): 230 s on 16 vCPUs (AMD EPYC).", "r²SCAN+rVV10 relaxation of a slab in our DFT code, 3 runs (54 to 114 atoms): 29 to 485 s each on 16 vCPUs (AMD EPYC).", "r²SCAN+rVV10 single point of a slab in our DFT code (114 atoms): 467 s on 60 vCPUs (Intel Xeon).", "r²SCAN+rVV10 single point of a slab in our DFT code, 2 runs (54 to 60 atoms): 73 to 156 s each on 16 vCPUs (AMD EPYC, Intel Xeon)."]}